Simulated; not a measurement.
{"material": "amorphous Sr₀.₆Ta₀.₄O₁.₆ on monolayer MoS₂", "family": "amorphous insulators on monolayer channels", "design": {"channel": "MoS2", "host": "Sr", "guest": "Ta", "share": 0.4, "nitrogen": 0}, "what": "one periodic stack of amorphous Sr₀.₆Ta₀.₄O₁.₆ and monolayer MoS₂, with two interfaces", "formula": "Mo12Sr24Ta16H8O68S24", "method": "A stack is periodic, with one perfect trigonal prismatic sheet of 12 formula units between the two faces of a film of the insulator. The film was melted and quenched alone by the learned potential PET-MAD, with every mass set to 25 u, and four hydrogens on each face, which extra anions balance (two H₂O in an oxide). Restraints kept it within 21 Å, the anions apart, and each hydrogen on an anion near its face. That potential, with D3's dispersion, laid the sheet on the film and set the stack's height. Then r²SCAN+rVV10 relaxed its atoms for up to about eight steps at Γ, and r²SCAN at one other k-point lined up the sheet and the film's middle by the potentials at their atoms. The insulator's edges are medians over 6 cells of the glass alone, which PET-MAD quenched and r²SCAN relaxed. They are from PBE0 with 1/ε∞ of exact exchange, in one snapshot of PET-MAD's zero-point and 300 K vibrations. The sheet is cut from the 2H crystal, as r²SCAN+rVV10 relaxes that. Its edges are the free sheet's in HSE06, each moved as spin–orbit coupling moves r²SCAN's. The code is our DFT code, but for the crystal, the spin–orbit shifts and the glass's ε∞, which are VASP's.", "check_against_measurements": {"summary": "This method failed its check, against 20 barriers for holes by photoemission on MoS₂ and WS₂ of one or more layers. A change of insulator was 1.31 eV off (root mean square), where 0.5 was allowed and predicting no change gives 1.28. The values were 1.0 eV off, and the worst, one each of TiO₂ and ZnO, 2.5 eV. Three changes of channel on silica were 0.95 eV off, against 0.57. Six conduction edges by internal photoemission were from 0.4 eV too low to 1.4 eV too high. These figures are from before hydrogen was tethered to the anions in the melt. The channel's gap, which the barrier for electrons subtracts, is unchecked, as are the density, the permittivity and the bonds.", "properties": {}}, "caveats": ["The barriers rest on the dipoles of the film's faces, which the potential and the assumed amount of hydrogen set, and the standard errors leave that out. The potential feels no long-range field, and nothing keeps a film unpolarised. So a stack's barriers are for the film's middle, between faces whose own can differ by 2 eV. An insulator that is grown on a sheet may meet it quite differently, and its screening of the sheet's gap isn't included.", "A stack has a gap if r²SCAN gives it over 0.3 eV at its one k-point. The others are averaged in, and the mean is unsound if they are the majority.", "By our own rule, a cell is partly crystallised if its cations' strongest Bragg peak is over half a perfect crystal's. Glassy ones have 0.15 to 0.4 of it, and some lie between.", "The hybrid's gaps of these glasses can miss those of real films by about 2 eV either way. Silica's is 9.9 eV against a measured 8.9 (Afanas'ev and Stesmans, 2000).", "The quick quench leaves defects in some films, such as molecules of water, or silicon with under four anions."], "this_stack": {"electron_barrier_ev": 3.117, "hole_barrier_ev": 0.953, "r2scan_gap_at_one_k_point_ev": 1.412}, "mean_of_all_stacks": {"electron_barrier_ev": 3.399, "hole_barrier_ev": 0.674, "percent_with_a_gap": 100.0}, "partly_crystallised": false, "strongest_bragg_peak_of_the_cations": 0.249, "closest_pair_across_without_hydrogen": {"atoms": "S–O", "angstrom": 2.74}, "hydrogens_on_no_anion": 0, "oxygens_with_two_or_more_hydrogens": 1, "quench_ps": 15.6, "structure_from_learned_potential": {"lattice_angstrom": [[11.0, 0.0, 0.0], [-5.5, 9.526, 0.0], [0.0, 0.0, 26.584]], "sites_fractional": [["Mo", 0.1668, 0.6814, 0.0669], ["S", 0.833, 0.3494, 0.0069], ["S", 0.8331, 0.3481, 0.1241], ["Mo", 0.3323, 0.0145, 0.0661], ["S", 0.0004, 0.6817, 0.0082], ["S", 0.9989, 0.6809, 0.125], ["Mo", 0.1665, 0.1817, 0.0658], ["S", 0.8335, 0.8473, 0.008], ["S", 0.8342, 0.8499, 0.1247], ["Mo", 0.3343, 0.5154, 0.0671], ["S", 0.9996, 0.1819, 0.0069], ["S", 0.9985, 0.1842, 0.1225], ["Mo", 0.5001, 0.848, 0.0667], ["S", 0.1709, 0.5174, 0.0087], ["S", 0.1658, 0.514, 0.1249], ["Mo", 0.4996, 0.3495, 0.0661], ["S", 0.1658, 0.0141, 0.0077], ["S", 0.167, 0.0161, 0.1247], ["Mo", 0.6668, 0.682, 0.0667], ["S", 0.3334, 0.3497, 0.0078], ["S", 0.3326, 0.3479, 0.125], ["Mo", 0.8324, 0.0144, 0.0656], ["S", 0.5004, 0.6815, 0.0085], ["S", 0.5002, 0.6819, 0.1253], ["Mo", 0.6671, 0.1815, 0.0655], ["S", 0.333, 0.8483, 0.0084], ["S", 0.3333, 0.8487, 0.1251], ["Mo", 0.833, 0.5148, 0.0662], ["S", 0.4991, 0.1818, 0.0075], ["S", 0.5006, 0.1829, 0.1233], ["Mo", 0.0003, 0.8483, 0.0666], ["S", 0.6668, 0.5161, 0.0079], ["S", 0.6665, 0.5152, 0.125], ["Mo", 0.0001, 0.3503, 0.0651], ["S", 0.6654, 0.0135, 0.0075], ["S", 0.6677, 0.016, 0.1244], ["O", 0.6365, 0.0804, 0.3102], ["O", 0.6676, 0.0295, 0.8851], ["Sr", 0.9083, 0.1652, 0.291], ["O", 0.0996, 0.8151, 0.2481], ["Sr", 0.9943, 0.9464, 0.4053], ["Ta", 0.7129, 0.6269, 0.3655], ["O", 0.1614, 0.1135, 0.7857], ["Ta", 0.177, 0.651, 0.8747], ["Sr", 0.0146, 0.68, 0.476], ["Sr", 0.3491, 0.2914, 0.3959], ["O", 0.8025, 0.2903, 0.8469], ["O", 0.0479, 0.0993, 0.5679], ["O", 0.5307, 0.2412, 0.3314], ["O", 0.6818, 0.3051, 0.746], ["O", 0.2863, 0.3324, 0.3073], ["Sr", 0.425, 0.9923, 0.4949], ["O", 0.709, 0.6905, 0.8739], ["O", 0.2801, 0.7233, 0.4596], ["O", 0.6488, 0.2053, 0.5361], ["O", 0.0525, 0.1745, 0.6963], ["Sr", 0.6671, 0.3691, 0.4653], ["O", 0.7185, 0.9629, 0.6408], ["O", 0.3446, 0.5848, 0.2641], ["Ta", 0.8346, 0.2487, 0.5317], ["O", 0.3687, 0.7514, 0.8987], ["O", 0.3285, 0.5175, 0.7243], ["Sr", 0.8291, 0.2269, 0.6789], ["Sr", 0.0113, 0.3984, 0.409], ["Ta", 0.5015, 0.52, 0.5217], ["Ta", 0.531, 0.9217, 0.6395], ["O", 0.4618, 0.6958, 0.6289], ["O", 0.0618, 0.4093, 0.3164], ["O", 0.0781, 0.6535, 0.3782], ["O", 0.6344, 0.6497, 0.7026], ["O", 0.4998, 0.2878, 0.2345], ["Ta", 0.8525, 0.1394, 0.8493], ["O", 0.8695, 0.5785, 0.7935], ["O", 0.8143, 0.4357, 0.6411], ["Sr", 0.8996, 0.8598, 0.2528], ["O", 0.8389, 0.1084, 0.7813], ["O", 0.5743, 0.1077, 0.6554], ["O", 0.6242, 0.4712, 0.55], ["Sr", 0.8255, 0.6122, 0.7047], ["O", 0.421, 0.3962, 0.6437], ["Sr", 0.148, 0.3394, 0.7788], ["O", 0.9346, 0.305, 0.5926], ["O", 0.9845, 0.8764, 0.505], ["Sr", 0.5243, 0.2604, 0.6032], ["Ta", 0.6036, 0.222, 0.2683], ["Ta", 0.0057, 0.5441, 0.6212], ["O", 0.1524, 0.514, 0.641], ["Sr", 0.1639, 0.302, 0.6174], ["O", 0.6529, 0.7945, 0.2445], ["O", 0.4545, 0.8621, 0.7047], ["O", 0.9756, 0.4066, 0.7462], ["O", 0.1486, 0.1533, 0.4574], ["Sr", 0.5146, 0.5112, 0.2534], ["O", 0.2491, 0.4466, 0.3958], ["O", 0.4795, 0.1713, 0.4274], ["Ta", 0.5113, 0.8815, 0.8541], ["O", 0.2427, 0.0406, 0.6923], ["O", 0.5831, 0.7915, 0.8173], ["Ta", 0.0945, 0.0422, 0.7236], ["O", 0.9308, 0.8664, 0.7378], ["O", 0.5026, 0.4713, 0.4555], ["Sr", 0.7055, 0.878, 0.7375], ["O", 0.1919, 0.9011, 0.4331], ["O", 0.8807, 0.9808, 0.8729], ["Sr", 0.3006, 0.6564, 0.5521], ["Sr", 0.7968, 0.9018, 0.5555], ["O", 0.3199, 0.4409, 0.5462], ["Sr", 0.2353, 0.0984, 0.2785], ["O", 0.0358, 0.2708, 0.8613], ["O", 0.5223, 0.5321, 0.3513], ["Sr", 0.9814, 0.5784, 0.2915], ["O", 0.0491, 0.6861, 0.6675], ["O", 0.441, 0.8983, 0.5778], ["O", 0.1054, 0.7667, 0.875], ["O", 0.739, 0.7943, 0.3892], ["Sr", 0.9531, 0.82, 0.8316], ["O", 0.7918, 0.3458, 0.2598], ["O", 0.3406, 0.9494, 0.3418], ["Ta", 0.563, 0.1086, 0.3779], ["Sr", 0.4515, 0.0832, 0.7369], ["O", 0.8298, 0.0941, 0.5051], ["Sr", 0.218, 0.6637, 0.7219], ["O", 0.3336, 0.6894, 0.3516], ["O", 0.7949, 0.6409, 0.3026], ["O", 0.1922, 0.5991, 0.8114], ["O", 0.0098, 0.0212, 0.3236], ["O", 0.5658, 0.712, 0.5181], ["O", 0.4978, 0.9318, 0.4115], ["O", 0.5056, 0.0446, 0.2264], ["O", 0.434, 0.9508, 0.8113], ["O", 0.0557, 0.4832, 0.9081], ["Sr", 0.4772, 0.6911, 0.4216], ["O", 0.91, 0.4027, 0.4883], ["Ta", 0.1357, 0.06, 0.5169], ["O", 0.0615, 0.6303, 0.5592], ["Ta", 0.4587, 0.5625, 0.6738], ["O", 0.3129, 0.1035, 0.5407], ["Ta", 0.8346, 0.3964, 0.7877], ["Sr", 0.4562, 0.8376, 0.2798], ["O", 0.7454, 0.229, 0.3996], ["O", 0.0398, 0.1071, 0.2289], ["O", 0.7982, 0.5707, 0.4137], ["Ta", 0.257, 0.4828, 0.324], ["Ta", 0.2618, 0.8031, 0.3926], ["H", 0.0583, 0.1451, 0.1955], ["H", 0.6348, 0.8095, 0.2102], ["H", 0.4677, 0.0575, 0.1955], ["H", 0.1319, 0.8119, 0.2148], ["H", 0.6537, 0.609, 0.8943], ["H", 0.8084, 0.9114, 0.8942], ["H", 0.0459, 0.3932, 0.894], ["H", 0.6445, 0.7094, 0.8537]]}, "structure_after_r2scan": {"lattice_angstrom": [[11.0, 0.0, 0.0], [-5.5, 9.526, 0.0], [0.0, 0.0, 26.584]], "sites_fractional": [["Mo", 0.2681, 0.7132, 0.0633], ["S", 0.9301, 0.3773, 0.0065], ["S", 0.935, 0.3802, 0.1235], ["Mo", 0.4345, 0.0473, 0.0646], ["S", 0.1, 0.7124, 0.0053], ["S", 0.1022, 0.7133, 0.1225], ["Mo", 0.2682, 0.2141, 0.0634], ["S", 0.9349, 0.8806, 0.0049], ["S", 0.934, 0.88, 0.1227], ["Mo", 0.4335, 0.5468, 0.0629], ["S", 0.1007, 0.2138, 0.0045], ["S", 0.1027, 0.2157, 0.1213], ["Mo", 0.6014, 0.8807, 0.0638], ["S", 0.2667, 0.5464, 0.0043], ["S", 0.2679, 0.547, 0.1222], ["Mo", 0.6011, 0.3808, 0.0641], ["S", 0.2683, 0.0465, 0.0053], ["S", 0.2664, 0.0476, 0.1229], ["Mo", 0.7681, 0.7136, 0.0635], ["S", 0.4349, 0.3801, 0.0046], ["S", 0.434, 0.3817, 0.1222], ["Mo", 0.9345, 0.0471, 0.0638], ["S", 0.6015, 0.7147, 0.0045], ["S", 0.6003, 0.7121, 0.1217], ["Mo", 0.7668, 0.213, 0.0652], ["S", 0.4356, 0.8824, 0.0054], ["S", 0.4339, 0.8781, 0.1224], ["Mo", 0.9335, 0.5459, 0.0644], ["S", 0.6011, 0.2132, 0.0057], ["S", 0.6011, 0.2154, 0.1232], ["Mo", 0.101, 0.8801, 0.064], ["S", 0.7679, 0.5464, 0.005], ["S", 0.7672, 0.5475, 0.123], ["Mo", 0.1005, 0.3809, 0.0635], ["S", 0.7682, 0.0484, 0.0054], ["S", 0.7676, 0.0457, 0.1231], ["O", 0.6051, 0.0706, 0.3039], ["O", 0.6277, 0.0192, 0.8885], ["Sr", 0.8669, 0.1607, 0.2999], ["O", 0.0632, 0.8109, 0.2458], ["Sr", 0.9778, 0.9509, 0.4054], ["Ta", 0.696, 0.6131, 0.3703], ["O", 0.1051, 0.0805, 0.7877], ["Ta", 0.1403, 0.6365, 0.8765], ["Sr", 0.9984, 0.6816, 0.4744], ["Sr", 0.3292, 0.2872, 0.3975], ["O", 0.7717, 0.2837, 0.8499], ["O", 0.0243, 0.0913, 0.5692], ["O", 0.5246, 0.2464, 0.3317], ["O", 0.6458, 0.2919, 0.7488], ["O", 0.2682, 0.3344, 0.309], ["Sr", 0.4085, 0.9889, 0.4943], ["O", 0.6842, 0.6771, 0.8662], ["O", 0.2532, 0.7201, 0.4593], ["O", 0.6213, 0.1974, 0.5401], ["O", 0.0142, 0.1617, 0.6982], ["Sr", 0.6414, 0.3724, 0.4762], ["O", 0.6856, 0.9486, 0.6426], ["O", 0.3179, 0.5773, 0.2638], ["Ta", 0.8031, 0.2308, 0.534], ["O", 0.3299, 0.7421, 0.901], ["O", 0.28, 0.4972, 0.7247], ["Sr", 0.7914, 0.2118, 0.6804], ["Sr", 0.9864, 0.405, 0.4091], ["Ta", 0.466, 0.5141, 0.5266], ["Ta", 0.4967, 0.9049, 0.6406], ["O", 0.4315, 0.6819, 0.6303], ["O", 0.0354, 0.4089, 0.3164], ["O", 0.0589, 0.6633, 0.3752], ["O", 0.5872, 0.629, 0.7106], ["O", 0.4569, 0.2731, 0.2352], ["Ta", 0.8125, 0.1258, 0.8521], ["O", 0.8337, 0.5663, 0.7936], ["O", 0.7726, 0.4154, 0.6419], ["Sr", 0.8666, 0.8564, 0.2588], ["O", 0.7957, 0.0959, 0.784], ["O", 0.5398, 0.0906, 0.6581], ["O", 0.5903, 0.4696, 0.5568], ["Sr", 0.7783, 0.5894, 0.7047], ["O", 0.3863, 0.3827, 0.6471], ["Sr", 0.1057, 0.3188, 0.7798], ["O", 0.9031, 0.2942, 0.595], ["O", 0.9668, 0.8722, 0.5053], ["Sr", 0.4931, 0.2484, 0.6066], ["Ta", 0.5727, 0.2146, 0.2661], ["Ta", 0.9642, 0.5264, 0.6206], ["O", 0.12, 0.5099, 0.6395], ["Sr", 0.1301, 0.2939, 0.6195], ["O", 0.6214, 0.782, 0.2454], ["O", 0.4174, 0.8438, 0.7058], ["O", 0.9393, 0.3935, 0.7469], ["O", 0.1264, 0.1522, 0.4594], ["Sr", 0.4937, 0.5059, 0.2608], ["O", 0.2227, 0.4416, 0.3959], ["O", 0.4861, 0.1783, 0.4277], ["Ta", 0.4728, 0.8706, 0.8563], ["O", 0.2074, 0.0287, 0.6946], ["O", 0.5436, 0.7798, 0.8195], ["Ta", 0.0527, 0.0244, 0.7228], ["O", 0.8889, 0.8477, 0.7341], ["O", 0.4728, 0.4622, 0.4613], ["Sr", 0.6667, 0.864, 0.7391], ["O", 0.1805, 0.9087, 0.4325], ["O", 0.84, 0.9642, 0.8737], ["Sr", 0.2624, 0.6475, 0.5533], ["Sr", 0.7729, 0.8851, 0.5578], ["O", 0.2817, 0.4335, 0.5485], ["Sr", 0.1971, 0.1116, 0.2712], ["O", 0.9981, 0.2509, 0.8637], ["O", 0.5056, 0.526, 0.3577], ["Sr", 0.9545, 0.5735, 0.2889], ["O", 0.003, 0.6672, 0.6672], ["O", 0.4051, 0.8869, 0.5798], ["O", 0.058, 0.743, 0.8785], ["O", 0.7279, 0.7811, 0.3954], ["Sr", 0.9333, 0.8231, 0.83], ["O", 0.758, 0.343, 0.2546], ["O", 0.3273, 0.9507, 0.3407], ["Ta", 0.5521, 0.1057, 0.3757], ["Sr", 0.4165, 0.0676, 0.7381], ["O", 0.7847, 0.0682, 0.5095], ["Sr", 0.1735, 0.6475, 0.7224], ["O", 0.3113, 0.6849, 0.3516], ["O", 0.7697, 0.6324, 0.3056], ["O", 0.1507, 0.5831, 0.813], ["O", 0.986, 0.0259, 0.3243], ["O", 0.5317, 0.7052, 0.5202], ["O", 0.4783, 0.9276, 0.4096], ["O", 0.4704, 0.037, 0.2223], ["O", 0.392, 0.9355, 0.8134], ["O", 0.0433, 0.469, 0.913], ["Sr", 0.4548, 0.6846, 0.4223], ["O", 0.8767, 0.3797, 0.4887], ["Ta", 0.1155, 0.0567, 0.5179], ["O", 0.017, 0.6143, 0.5589], ["Ta", 0.4184, 0.5469, 0.6771], ["O", 0.2942, 0.1005, 0.5401], ["Ta", 0.8008, 0.3848, 0.7893], ["Sr", 0.4228, 0.8306, 0.2769], ["O", 0.7441, 0.2019, 0.3879], ["O", 0.981, 0.1008, 0.2282], ["O", 0.7784, 0.5461, 0.4161], ["Ta", 0.2293, 0.4806, 0.3247], ["Ta", 0.2441, 0.8065, 0.3912], ["H", 0.9742, 0.1358, 0.1959], ["H", 0.6045, 0.7976, 0.2111], ["H", 0.4207, 0.0522, 0.1956], ["H", 0.0998, 0.8114, 0.2129], ["H", 0.6452, 0.5767, 0.8675], ["H", 0.7663, 0.8885, 0.8926], ["H", 0.0259, 0.3788, 0.8961], ["H", 0.6187, 0.6981, 0.8473]]}, "definitions": "The barrier for holes is the channel's valence edge less the insulator's, and that for electrons is the insulator's conduction edge less the channel's. By our own rule, the glass's valence edge passes over one filled level for every 20 anions, which in oxides usually puts it 0.2 to 0.7 eV under the highest, and with nitrogen can put it further. Its conduction edge passes over up to as many empty levels that are spread over fewer than ten atoms.", "run_times": ["r²SCAN and HSE06 on the channel in our DFT code, 2 runs (3 to 12 atoms): 8 to 30 s each on 16 vCPUs (AMD EPYC, Intel Xeon).", "melt, quench and vibrations of the glass with PET-MAD, 6 runs (104 atoms): 2,223 to 2,954 s each on 4 vCPUs (AMD EPYC).", "r²SCAN relaxation of the glass in our DFT code, 6 runs (104 atoms): 167 to 684 s each on 16 vCPUs (AMD EPYC).", "levels of the glass in our DFT code, once with HSE06 and twice with dielectric-dependent PBE0, 6 runs (104 atoms): 292 to 450 s each on 16 vCPUs (AMD EPYC).", "melt and quench of the film with PET-MAD, 16 runs (116 atoms): 788 to 2,060 s each on 4 vCPUs (AMD EPYC, Intel Xeon).", "relaxation of the sheet on the film with PET-MAD and D3, 16 runs (152 atoms): 304 to 1,054 s each on 4 vCPUs (AMD EPYC, Intel Xeon).", "r²SCAN+rVV10 relaxation of the stack in our DFT code, 16 runs (152 atoms): 74 to 151 s each on 16 vCPUs (AMD EPYC, Intel Xeon)."]}